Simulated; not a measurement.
{"formula": "NiTaO4", "space_group": "I4_1md", "property": "dielectric response", "method": {"name": "r²SCAN+U (U = 2.4 eV on Ni) finite displacements for the vibrations and the Born charges, by forces and Berry phases, and HSE06 perturbation theory for the electronic permittivity, at 0 K, in its magnetic order", "program": "dft", "known_error": "In our tests of this method on magnetic insulators in which HSE06 gave a value, most of them with a U, the electronic permittivity was typically 5% from the measured one (12 crystals, whose mean errors reached 10%), and the static one typically 7% (15, many measured at room temperature, whose mean errors reached 21%)."}, "notes": ["Perturbation theory here doesn't take r²SCAN with spin, so the electronic permittivity is HSE06's, on the same structure.", "The indices and the reflectance, at normal incidence, hold well below the gap and above the vibrations, and the polarisability is by Clausius and Mossotti's relation. A single permittivity is a mean over directions, and the single index and the reflectance follow from the mean electronic permittivity. The principal indices are listed lowest first, and the birefringence is their spread.", "Tensors have x along a and y in the plane of a and b, and a Born tensor is that of the atom at its site's listed position, with a row for each direction of the field. An element's sites are numbered in the structure's order.", "The listed frequencies are harmonic, at Γ and transverse, with each degenerate set given once. Stability away from Γ wasn't calculated.", "The static permittivity is for a cell that keeps its shape, so it leaves out any part from a piezoelectric strain.", "The values leave out spin–orbit coupling.", "The remaining notes are on the crystal's structure and ground state.", "In our tests on oxides, the gap in r²SCAN with a U missed measured ones by 0.5 eV on average, and was about as often too wide as too narrow.", "r²SCAN+U can choose the wrong magnetic order, or give one to a crystal that really has none."], "caution": "Some of these results are doubtful; see the notes after them.", "structure": {"cell": {"a": 6.614, "c": 5.885}, "sites": [["Ni", "4a", 0, 0, 0], ["Ta", "4a", 0, 0, 0.4958], ["O", "8b", 0, 0.1905, 0.2457], ["O", "8b", 0, 0.1975, 0.7545]], "relaxed_in": "r²SCAN+U (U = 2.4 eV on Ni)", "starting_structure": "a calculated one from the Alexandria database"}, "values": {"static_permittivity": 29.3, "electronic_permittivity": 7.04, "ionic_permittivity": 22.3, "refractive_index": 2.65, "principal_refractive_indices": [2.447, 2.447, 3.026], "birefringence": 0.58, "reflectance_below_the_gap": 0.205, "electronic_polarisability_Å3_per_formula_unit": 10.3, "static_permittivity_tensor": [[30.3, 0, 0], [0, 30.3, 0], [0, 0, 27.3]], "electronic_permittivity_tensor": [[5.99, 0, 0], [0, 5.99, 0], [0, 0, 9.16]], "born_charges_e": [{"site": "Ni", "mean": 1.83, "tensor": [[2.37, 0, 0], [0, 0.73, 0], [0, 0, 2.4]]}, {"site": "Ta", "mean": 7.37, "tensor": [[7.98, 0, 0], [0, 4.15, 0], [0, 0, 9.97]]}, {"site": "O1", "mean": -1.6, "tensor": [[-1.19, 0, 0], [0, -1.01, -0.49], [0, 1.39, -2.61]]}, {"site": "O2", "mean": -2.99, "tensor": [[-1.12, 0, 0], [0, -4.3, -0.28], [0, 0.19, -3.57]]}], "infrared_active_frequencies_cm-1": [107, 161, 248, 259, 274, 305, 405, 421, 468, 508, 549, 596, 626, 736], "permittivity_that_each_adds": [7.54, 4.14, 1.71, 0.22, 2.55, 1.24, 2.84, 0.02, 0.44, 0.07, 0.95, 0.34, 0.08, 0.13], "other_optical_frequencies_cm-1": [126, 136, 269, 278, 294, 404, 464, 494, 621, 849], "highest_polar_longitudinal_frequency_cm-1": 773}, "ground_state": {"method": "r²SCAN+U", "program": "dft", "energy_above_hull_meV_per_atom": 90, "magnetic_order": "ferromagnetic"}, "notes_on_the_results": {"notes": ["Of the 22.3 that the ions add to the mean permittivity, 7.54 comes from the vibration at 107 cm⁻¹ (kinetic energy 49% Ta, 27% O and 24% Ni), 4.14 from that at 161 cm⁻¹ (54% Ta, 26% O and 20% Ni) and 2.84 from that at 405 cm⁻¹ (89% O). The polar vibrations' mean frequency, weighted by what each adds and taken over inverse squares, is 156 cm⁻¹.", "The lowest optical vibration's kinetic energy is 49% Ta, 27% O and 24% Ni, and the highest one's 100% O.", "Where the gap without exact exchange is narrow or closed, as it is here, HSE06's electronic permittivity can be far off.", "For comparison, the crystal was relaxed again and calculated wholly in PBEsol, with a U of 6.2 eV on Ni. Its volume there is 0.6% larger. That gives a mean electronic permittivity of 14.56 and a static one of 39.3, with the lowest vibration at 97 cm⁻¹. That relaxation, and any run in PBEsol with phonons or Berry phases, count in this record's times, but not in its values."]}, "run_times": {"this_property": ["r²SCAN+U finite-difference Γ-point phonons with their ground state (12 atoms, 192 k-points, spin-polarised): 7.1 min on 16 vCPUs (AMD EPYC).", "r²SCAN+U single point with Berry-phase polarisation (12 atoms, 7×7×7 k-mesh, spin-polarised): 99 s on 4 vCPUs (AMD EPYC).", "r²SCAN+U single point with Berry-phase polarisation, 14 runs (12 atoms, 7×7×7 k-mesh, spin-polarised): 48 s to 1.9 min each on 16 vCPUs (AMD EPYC), summing to 18 min.", "HSE06 single point (12 atoms, 4×4×4 k-mesh, spin-polarised): 75 s on 16 vCPUs (AMD EPYC).", "HSE06 DFPT permittivity and Born charges with their ground state (12 atoms, 4×4×4 k-mesh, 4×4×4 k-mesh for the field's response in a reduced basis, 384-point k-mesh for the sum of the electric susceptibility, 3×3×3 k-mesh for the exact exchange in that response, spin-polarised): 25 min on 32 vCPUs (AMD EPYC).", "PBEsol+U single point, 6 runs (12 atoms, spin-polarised): from 8 s (45 k-points, light settings) to 26 s (360 k-points) on 4 vCPUs (AMD EPYC), summing to 86 s.", "PBEsol+U search for the lowest filling of the orbitals, 2 runs (12 atoms, 3×3×3 k-mesh, spin-polarised, light settings): 5 to 14 s each on 4 vCPUs (AMD EPYC).", "PBEsol+U relaxation (12 atoms, 144 k-points, spin-polarised, 6 steps): 26 s on 4 vCPUs (AMD EPYC).", "PBEsol+U single point with band energies (12 atoms, 7×7×7 k-mesh, bands at 96 k-points, spin-polarised): 20 s on 16 vCPUs (AMD EPYC).", "PBEsol+U single point with band energies (12 atoms, 7×7×7 k-mesh, bands at 14 k-points, spin-polarised): 21 s on 4 vCPUs (AMD EPYC).", "PBEsol+U DFPT Γ-point phonons, permittivity and Born charges with their ground state (12 atoms, 7×7×7 k-mesh, 8×8×8 k-mesh for the field's response in a reduced basis, 1,440-point k-mesh for the sum of the electric susceptibility, spin-polarised): 8.4 min on 16 vCPUs (AMD EPYC).", "Together these used 23 vCPU-hours."]}}